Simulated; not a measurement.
{"formula": "C3H4N6O", "space_group": "P2_1/c", "property": "spin–orbit splittings at the band edges", "method": {"name": "r²SCAN with spin–orbit coupling", "program": "dft", "known_error": "In our tests on 11 semiconductors with no atom heavier than tellurium, r²SCAN's split-off energies were typically 5% under the measured ones (in Carrier and Wei, arXiv:cond-mat/0403409), while its gaps are usually too narrow, and its spin splittings have had only one test against measurement (Sakano et al., arXiv:1205.3005)."}, "notes": ["The bands, and so the gap, were made self-consistent with spin–orbit coupling, with no atom moved.", "The crystal has an inversion, which with time reversal keeps every level twofold, so no band's spins are split.", "Coordinates of k are in the reciprocal axes of the conventional cell.", "The remaining notes are on the crystal's structure and ground state.", "In a crystal of molecules, the gap in r²SCAN+rVV10 was typically 35 to 45% narrower than by G₀W₀ in our tests."], "structure": {"cell": {"a": 5.944, "b": 7.892, "c": 11.443, "beta": 98.67}, "sites": [["C", "4e", 0.0304, 0.1366, 0.3909], ["C", "4e", 0.2732, 0.6849, 0.5813], ["C", "4e", 0.3328, 0.7187, 0.2001], ["H", "4e", 0.2677, 0.5483, 0.5928], ["H", "4e", 0.3614, 0.6976, 0.7767], ["H", "4e", 0.3874, 0.7174, 0.5187], ["H", "4e", 0.4797, 0.6358, 0.2005], ["O", "4e", 0.2855, 0.0286, 0.8569], ["N", "4e", 0.0455, 0.7502, 0.039], ["N", "4e", 0.1091, 0.2329, 0.0577], ["N", "4e", 0.1157, 0.014, 0.782], ["N", "4e", 0.13, 0.6112, 0.207], ["N", "4e", 0.2308, 0.0787, 0.438], ["N", "4e", 0.2741, 0.1648, 0.5429]], "relaxed_in": "r²SCAN+rVV10", "starting_structure": "a measured one from the Crystallography Open Database"}, "values": {"r²SCAN_gap_without_the_coupling_eV": 2.97, "r²SCAN_gap_with_the_coupling_eV": 2.97, "valence_top_at": "near k = (0.08, 0.25, 0)", "conduction_bottom_at": "zone-boundary point k = (0.5, 0, 0)", "valence_spin_splitting_meV": 0, "valence_spin_splitting_coefficient_α_eV_Å": 0, "conduction_spin_splitting_meV": 0, "conduction_spin_splitting_coefficient_α_eV_Å": 0}, "ground_state": {"method": "r²SCAN+rVV10", "program": "dft", "energy_above_hull_meV_per_atom": 495, "magnetic_order": "none"}, "notes_on_the_results": {"notes": ["Without the coupling, neither edge is a threefold level that lies clear of the other bands, so no split-off energy is given.", "The remaining notes are on the crystal's structure and ground state.", "Its volume ends 6% smaller than in the measured structure from which it began. The calculation leaves out thermal and zero-point expansion."]}, "run_times": {"this_property": ["r²SCAN single point, 2 runs (56 atoms): 4 s (24 k-points) and 8 s (72 k-points) on 16 vCPUs (AMD EPYC).", "r²SCAN single point with band energies, 2 runs (56 atoms, 24 k-points): 8 s (bands at 13 k-points) and 20 s (bands at 76 k-points) on 16 vCPUs (AMD EPYC).", "r²SCAN+SOC single point with band energies (56 atoms, 24 k-points, with a search for the band edges over many further k-points): 18 s on 16 vCPUs (AMD EPYC).", "Together these used 15 vCPU-minutes."]}}